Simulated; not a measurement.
{"formula": "Ba3P6O6N8", "space_group": "P-3", "property": "surface energy and band edges", "of": {"face": "(1 1 -2 1)", "termination": "N, with P at 0.25 Å beneath it as cut"}, "method": {"name": "r²SCAN on a slab, with HSE06 for the band edges that are marked so", "program": "dft", "known_error": "In our tests on ten faces, ionisation energies were on average 0.4 eV off in HSE06 and 0.8 in r²SCAN, and up to 1.1 and 1.7 too low (MgO), and seven faces' affinities 0.3 and 0.4 eV off on average, and up to 0.9 and 1.2; the surface energy is untested."}, "notes": ["The band edges are the crystal's own, and leave out the face's states in the gap.", "The cut breaks 6.4 Ba–N (2.90 to 3.02 Å), 6.4 Ba–O (2.74 to 2.95 Å) and 4.2 P–N (1.60 to 1.73 Å) bonds per nm², besides 4.2 Ba–N (3.47 Å) contacts, for the two new faces together.", "The slab is bare and stoichiometric. A learned potential (PET-OMat) chose its cut and starting positions, from which r²SCAN relaxed it, with its middle held. A reconstruction may have been missed.", "The remaining notes are on the crystal's structure and ground state.", "The gap in r²SCAN is typically 20 to 30% too narrow, by our tests."], "caution": "Some of these results are doubtful; see the notes after them.", "values": {"surface_energy_J_per_m2": 0.95, "ionisation_energy_eV": 6.04, "electron_affinity_eV": 0.91, "ionisation_energy_hse06_eV": 6.67, "electron_affinity_hse06_eV": 0.64, "gap_at_face_eV": 4.56, "empty_surface_states_below_conduction_bottom_eV": 0.56, "tensile_surface_stress_averaged_over_directions_N_per_m": 3.0, "outer_atoms_move_out_from_slab_middle_A": {"N": 0.05}}, "structure": {"cell": {"a": 7.419, "c": 6.333}, "sites": [["Ba", "1a", 0, 0, 0], ["Ba", "2d", "1/3", "2/3", 0.1146], ["P", "6g", 0.1763, 0.4002, 0.6027], ["O", "6g", 0.0772, 0.3679, 0.8211], ["N", "2d", "1/3", "2/3", 0.5724], ["N", "6g", 0.0229, 0.3283, 0.4019]], "relaxed_in": "r²SCAN", "starting_structure": "a measured one from the Crystallography Open Database", "slab": {"atoms": 138, "thickness_A": 19.2, "surface_cell": {"a": 9.75, "b": 9.75, "gamma": 82.4}}}, "ground_state": {"method": "r²SCAN", "program": "dft", "energy_above_hull_meV_per_atom": 0, "magnetic_order": "none"}, "notes_on_the_results": {"notes": ["Relaxing forms new P–N bonds of 1.69 Å in place of severed ones.", "It moves N atoms by up to 1.1 Å, so the values are of a face that has rearranged, and may no longer end as it was cut.", "The lowest of the face's empty states lies only 1.48 eV under the vacuum level, and so may reach well outside the face."]}, "run_times": {"this_property": ["The learned potential PET-OMat, first guess at the structure, which DFT may not use (23 atoms): 12 s on 4 vCPUs (AMD EPYC).", "The learned potential PET-OMat, screening and relaxations of candidate slabs, 4 runs: from 1.9 min (at most 128 atoms, 1 face) to 12 min (at most 128 atoms, 14 faces) on 16 vCPUs, summing to 20 min.", "r²SCAN relaxation in a fixed cell, 6 runs (cell with vacuum): from 21 s (46 atoms, 9 k-points, 7 steps) to 1.7 min (138 atoms, 4 k-points, 8 steps) on 16 vCPUs (AMD EPYC), summing to 6.6 min.", "r²SCAN single point, 9 runs: from 13 s (46 atoms, 24 k-points) to 63 s (138 atoms, 9 k-points, cell with vacuum) on 16 vCPUs (AMD EPYC), summing to 4.9 min.", "r²SCAN single point, 3 runs: from 17 s (23 atoms, 48 k-points) to 39 s (46 atoms, 4 k-points, cell with vacuum) on 4 vCPUs (AMD EPYC), summing to 87 s.", "r²SCAN single point with band energies, 3 runs (cell with vacuum): from 66 s (69 atoms, 12 k-points, bands at 20 k-points) to 2.3 min (138 atoms, 6 k-points, bands at 17 k-points) on 16 vCPUs (AMD EPYC), summing to 5.5 min.", "r²SCAN single point with band energies, 2 runs (23 atoms, bands at 1 k-point): 8 s (18 k-points) and 10 s (36 k-points) on 4 vCPUs (AMD EPYC).", "HSE06 single point with band energies (23 atoms, 18 k-points, bands at 2 k-points): 19 s on 16 vCPUs (AMD EPYC).", "HSE06 single point, 2 runs (cell with vacuum): 7.7 min (46 atoms, 4 k-points) and 26 min (92 atoms, 2 k-points) on 16 vCPUs (AMD EPYC).", "HSE06 single point (92 atoms, 4 k-points, cell with vacuum): 48 min on 32 vCPUs (AMD EPYC).", "Together these used 45 vCPU-hours.", "These runs were for 3 cuts of its faces together."]}}